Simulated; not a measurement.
{"formula": "Rb3CaMg2F9", "space_group": "P-3m1", "property": "spin–orbit splittings at the band edges", "method": {"name": "r²SCAN with spin–orbit coupling", "program": "dft", "known_error": "In our tests on 11 semiconductors with no atom heavier than tellurium, r²SCAN's split-off energies were typically 5% under the measured ones (in Carrier and Wei, arXiv:cond-mat/0403409), while its gaps are usually too narrow, and its spin splittings have had only one test against measurement (Sakano et al., arXiv:1205.3005)."}, "notes": ["The bands, and so the gap, were made self-consistent with spin–orbit coupling, with no atom moved.", "The crystal has an inversion, which with time reversal keeps every level twofold, so no band's spins are split.", "The remaining notes are on the crystal's structure and ground state.", "The gap of a halide in r²SCAN is typically 25 to 35% too narrow, by our tests."], "values": {"r²SCAN_gap_without_the_coupling_eV": 8.07, "r²SCAN_gap_with_the_coupling_eV": 8.06, "valence_top_at": "A", "conduction_bottom_at": "Γ", "valence_spin_splitting_meV": 0, "valence_spin_splitting_coefficient_α_eV_Å": 0, "conduction_spin_splitting_meV": 0, "conduction_spin_splitting_coefficient_α_eV_Å": 0}, "structure": {"cell": {"a": 5.902, "c": 7.256}, "sites": [["Rb", "1a", 0, 0, 0], ["Rb", "2d", "1/3", "2/3", 0.331], ["Ca", "1b", 0, 0, 0.5], ["Mg", "2d", "1/3", "2/3", 0.8446], ["F", "3e", 0.5, 0, 0], ["F", "6i", 0.176, 0.824, 0.6818]], "relaxed_in": "r²SCAN", "starting_structure": "a calculated one from the Alexandria database"}, "ground_state": {"method": "r²SCAN", "program": "dft", "energy_above_hull_meV_per_atom": 3, "magnetic_order": "none"}, "notes_on_the_results": {"notes": ["Without the coupling, neither edge is a threefold level that lies clear of the other bands, so no split-off energy is given."]}, "run_times": {"this_property": ["r²SCAN+SOC single point with band energies (15 atoms, 4×4×4 k-mesh, with a search for the band edges over many further k-points): 10 s on 16 vCPUs (Intel Xeon)."]}}